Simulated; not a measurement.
{"material": "amorphous SiO₂/largely crystalline HfO₂ with an oxide layer of 75% Ga and 25% Sc", "family": "dipole layers between amorphous silica and largely crystalline hafnia", "design": {"dopant": "Sc", "codopant": "Ga", "share": 75}, "added_cations_1e14_per_cm2": {"Ga": 5.44, "Sc": 1.81}, "method": "Learned potentials made this structure. NEP89 quenched the two films, and PET-MAD relaxed them, and then, with every mass set to 25 u, melted the middle of the stack at 5000 K, held it at 3200 K for 4.5 ps, cooled it to 1400 K in 9 ps and then to 100 K, and relaxed it. r²SCAN at 500 eV (PAW, Γ point, dipole correction) then relaxed it for up to 12 steps, towards 0.12 eV/Å. Atoms tagged 0 stayed where the potentials put them, and those tagged 2 moved as one body. The undoped stacks' and crystalline oxides' values were calculated beforehand in the DFT code, with the same PAW files. A threshold shift is the vacuum step of a blank, which is the same stack with a layer of HfO₂, less this stack's.", "check_against_measurements": "This method missed its check: for six elements, differences between mean shifts were 0.32 V off, where 0.25 was allowed and predicting no change gives 0.44. That supports a large change's direction, and not its size. The other quantities are unchecked. No measured shift was compared for Ga. Measured with Sc alone, in other stacks: −0.05 V for a whole film of its oxide, with fixed charge taken out (Adachi et al., ECS Transactions 11(4), 157, 2007).", "limits": "There is no silicon channel, gate metal or fixed charge, and the layer was put at the interface by hand. The potentials have no explicit long-range electrostatics. PET-MAD's energies favour large dipoles more than r²SCAN's do, so it probably exaggerates differences between layers. The slab's free faces can set its gap. The melt's height is fixed by an assumed volume for each oxide, which the added thickness mostly repeats.", "note": "This is one small glass. Its step scatters from glass to glass by 0.6 to 1.2 V, depending on the layer, so only the mean of many is a prediction. A state's shares are as the DFT code divides it among the atoms, and another division would give other shares.", "zero_of_the_shifts": "The blank only adds HfO₂ to HfO₂, which should shift nothing, yet its vacuum step lies 0.26 ± 0.05 V from that of the stack with no layer, for an unknown cause. So the zero of these shifts is unsure by about that much, and those from the blank were mostly more negative than the measured ones.", "threshold_shift_of_all_cells_V": {"mean": 0.043, "standard_error": 0.068, "cells": 127, "mean_from_the_stack_with_no_layer": 0.308}, "r2SCAN": {"vacuum_step_hafnia_less_silica_eV": -1.403, "slab_gap_eV": 4.279, "highest_filled_state_shares": {"O": 0.95, "Si": 0.0, "Hf": 0.05, "Ga": 0.0, "Sc": 0.0}, "lowest_empty_state_shares": {"O": 0.47, "Si": 0.02, "Hf": 0.24, "Ga": 0.08, "Sc": 0.18}, "threshold_shift_V": -0.299, "largest_force_left_eV_per_angstrom": 0.03, "dopants": {"Ga": {"effective_coordination_number": 3.99, "oxygen_bond_angstrom": 1.849, "share_of_its_oxygens_on_Si": 0.32, "share_of_its_oxygens_on_Hf": 0.86}, "Sc": {"effective_coordination_number": 5.62, "oxygen_bond_angstrom": 2.104, "share_of_its_oxygens_on_Si": 0.0, "share_of_its_oxygens_on_Hf": 1.0}}, "Si_O_Si_bridges": 43, "oxygens_on_one_Si": 10, "O_O_bonds": 0}, "structure_from_the_learned_potentials": {"cell_angstrom": [10.5, 10.5, 28.0], "elements": "O O O O O Si Si Si Si O Si Si O O O O O O O O Si Si O O Si Si O O O O Si O O Si Si O O Si O O Si Si Si Si O Si O O O O O O Si Si O O O Si O O O O O Si O O O O O Si O O Hf O Hf Hf Hf Hf O O O O O O O O O O O Hf O O O O O O O O O O O O O O Hf Hf Hf O O O O O Hf Hf Hf O O O O O Hf Hf Hf Hf Hf Hf O Hf O Hf Hf O O O O O Hf Hf O O Hf O O O O O Ga Sc O O Sc O Ga Ga O O Ga O O O O Ga O Ga", "tags": "01101001111001001110010101100011110000111111101110000111000000000011100122111121112121122122212112121221121221212121121212212222112211112122211211111111111111111111", "positions_angstrom": [[1.5, 6.109, 8.337], [9.336, 1.637, 11.65], [0.368, 10.013, 11.39], [9.453, 1.032, 5.01], [10.483, 7.671, 12.541], [4.208, 8.184, 6.015], [9.647, 2.476, 5.805], [9.084, 5.349, 10.9], [0.768, 8.43, 11.366], [4.385, 9.341, 10.897], [6.976, 4.265, 9.244], [3.072, 6.487, 8.204], [7.533, 4.379, 7.706], [2.482, 0.322, 16.763], [8.498, 3.562, 5.392], [2.8, 2.696, 7.329], [2.499, 1.891, 9.677], [1.802, 2.989, 11.937], [4.138, 8.275, 13.523], [9.347, 2.106, 7.368], [7.524, 4.675, 6.12], [8.372, 2.166, 12.798], [7.769, 8.031, 7.449], [3.586, 4.393, 10.503], [6.704, 9.218, 7.479], [0.157, 6.896, 8.712], [9.517, 7.202, 15.789], [3.265, 4.152, 5.245], [8.193, 6.123, 5.736], [9.105, 8.671, 5.209], [2.998, 2.895, 10.898], [5.97, 5.46, 9.716], [9.231, 0.4, 9.472], [5.892, 2.149, 10.985], [9.963, 10.041, 5.522], [0.976, 9.902, 5.002], [5.645, 8.907, 6.294], [2.952, 1.328, 8.194], [6.142, 0.62, 10.557], [4.376, 2.254, 11.535], [4.222, 7.22, 14.751], [3.896, 8.12, 11.889], [9.413, 0.125, 11.041], [4.542, 5.712, 10.444], [9.719, 5.878, 9.513], [2.338, 2.895, 5.773], [8.236, 9.725, 11.664], [3.701, 6.802, 9.613], [8.141, 6.441, 11.633], [3.351, 7.867, 7.368], [0.69, 3.065, 5.64], [9.98, 10.101, 7.144], [4.397, 5.188, 5.883], [5.106, 10.217, 9.69], [5.893, 9.095, 8.866], [4.674, 6.652, 11.771], [5.934, 4.643, 5.68], [2.359, 10.478, 5.617], [3.961, 5.355, 7.451], [3.424, 9.337, 5.195], [2.252, 0.192, 7.249], [2.692, 1.472, 5.022], [4.458, 0.77, 8.458], [8.807, 7.499, 6.342], [10.143, 7.243, 7.205], [4.354, 6.725, 5.268], [0.457, 8.07, 9.785], [8.202, 4.13, 10.3], [6.12, 2.936, 9.587], [9.003, 0.622, 7.925], [7.481, 0.161, 7.496], [2.315, 8.117, 11.664], [3.936, 5.006, 22.569], [5.086, 3.256, 22.994], [7.9, 8.491, 18.92], [9.165, 1.525, 15.573], [10.454, 6.813, 17.554], [8.931, 6.766, 13.399], [10.336, 3.265, 22.998], [1.405, 8.308, 17.26], [4.081, 8.107, 16.183], [1.458, 5.346, 17.271], [2.644, 3.263, 22.945], [7.877, 1.04, 13.91], [5.407, 5.007, 21.18], [1.69, 3.295, 19.283], [1.396, 6.734, 19.374], [5.406, 8.508, 21.178], [10.333, 10.264, 22.993], [3.408, 4.124, 15.528], [7.891, 10.263, 22.943], [7.933, 8.512, 20.986], [5.408, 1.51, 21.175], [4.0, 9.837, 18.577], [2.642, 10.26, 22.94], [9.602, 8.908, 18.098], [4.588, 2.056, 18.53], [2.686, 1.515, 20.985], [1.457, 10.338, 19.248], [2.684, 8.514, 20.981], [5.591, 0.1, 13.562], [5.084, 10.259, 22.99], [5.081, 6.757, 22.993], [7.321, 2.126, 16.395], [5.42, 6.744, 17.449], [1.272, 10.265, 21.467], [2.769, 1.454, 18.667], [7.935, 5.011, 20.988], [10.332, 6.761, 22.994], [8.147, 5.207, 14.316], [7.89, 6.765, 22.944], [5.416, 3.74, 14.971], [6.525, 3.259, 21.468], [6.449, 1.539, 18.213], [1.275, 3.265, 21.47], [8.896, 10.15, 16.026], [6.563, 6.735, 19.27], [7.936, 1.514, 20.987], [6.908, 10.318, 19.204], [7.894, 3.262, 22.945], [2.757, 5.251, 18.798], [3.934, 8.508, 22.566], [9.185, 8.512, 22.571], [7.898, 5.021, 18.806], [6.521, 6.759, 21.469], [9.188, 5.011, 22.572], [2.64, 6.764, 22.936], [3.94, 1.509, 22.569], [4.126, 5.007, 17.263], [5.695, 1.594, 14.838], [6.523, 10.26, 21.468], [0.156, 8.514, 21.181], [6.97, 3.23, 19.24], [10.188, 1.703, 17.336], [1.481, 3.561, 14.705], [9.06, 6.721, 19.03], [9.188, 1.514, 22.572], [2.528, 8.541, 18.915], [0.158, 1.518, 21.182], [2.685, 5.009, 20.983], [1.27, 6.763, 21.465], [0.507, 0.719, 15.062], [6.898, 8.219, 17.132], [0.156, 5.013, 21.179], [2.397, 2.788, 16.949], [5.51, 0.449, 16.458], [7.149, 9.843, 13.091], [0.527, 3.494, 17.577], [3.902, 6.969, 18.821], [6.812, 5.277, 17.128], [0.369, 10.113, 17.079], [3.718, 2.043, 14.774], [8.191, 8.491, 15.829], [0.573, 3.65, 13.082], [9.422, 2.896, 13.828], [5.663, 6.59, 15.234], [6.7, 4.999, 15.276], [3.236, 5.944, 14.669], [10.086, 4.928, 12.142], [6.903, 2.62, 12.219], [9.478, 4.689, 17.655], [2.024, 1.645, 15.368], [7.714, 8.34, 14.032], [4.089, 9.869, 16.729]]}, "structure_after_r2SCAN": {"cell_angstrom": [10.5, 10.5, 28.0], "elements": "O O O O O Si Si Si Si O Si Si O O O O O O O O Si Si O O Si Si O O O O Si O O Si Si O O Si O O Si Si Si Si O Si O O O O O O Si Si O O O Si O O O O O Si O O O O O Si O O Hf O Hf Hf Hf Hf O O O O O O O O O O O Hf O O O O O O O O O O O O O O Hf Hf Hf O O O O O Hf Hf Hf O O O O O Hf Hf Hf Hf Hf Hf O Hf O Hf Hf O O O O O Hf Hf O O Hf O O O O O Ga Sc O O Sc O Ga Ga O O Ga O O O O Ga O Ga", "tags": "01101001111001001110010101100011110000111111101110000111000000000011100122111121112121122122212112121221121221212121121212212222112211112122211211111111111111111111", "positions_angstrom": [[1.5, 6.109, 8.337], [9.34, 1.721, 11.567], [0.419, 10.085, 11.343], [9.453, 1.032, 5.01], [10.458, 7.798, 12.531], [4.208, 8.184, 6.015], [9.647, 2.476, 5.805], [9.051, 5.442, 10.831], [0.755, 8.485, 11.326], [4.316, 9.396, 10.807], [6.96, 4.284, 9.23], [3.072, 6.487, 8.204], [7.533, 4.379, 7.706], [2.419, 0.554, 16.534], [8.498, 3.562, 5.392], [2.8, 2.696, 7.329], [2.48, 1.908, 9.663], [1.78, 3.034, 11.925], [4.117, 8.478, 13.388], [9.347, 2.106, 7.368], [7.524, 4.675, 6.12], [8.34, 2.291, 12.66], [7.769, 8.031, 7.449], [3.565, 4.43, 10.511], [6.704, 9.218, 7.479], [0.154, 6.902, 8.695], [9.432, 7.451, 15.589], [3.265, 4.152, 5.245], [8.193, 6.123, 5.736], [9.105, 8.671, 5.209], [2.966, 2.925, 10.874], [5.948, 5.467, 9.711], [9.258, 0.421, 9.455], [5.853, 2.176, 10.913], [9.963, 10.041, 5.522], [0.976, 9.902, 5.002], [5.645, 8.907, 6.294], [2.952, 1.328, 8.194], [6.146, 0.636, 10.533], [4.35, 2.275, 11.478], [4.153, 7.429, 14.611], [3.862, 8.175, 11.794], [9.455, 0.19, 11.017], [4.533, 5.738, 10.45], [9.672, 5.875, 9.412], [2.338, 2.895, 5.773], [8.282, 9.788, 11.631], [3.703, 6.821, 9.605], [8.125, 6.584, 11.495], [3.351, 7.867, 7.368], [0.69, 3.065, 5.64], [9.98, 10.101, 7.144], [4.397, 5.188, 5.883], [5.109, 10.234, 9.651], [5.909, 9.094, 8.87], [4.668, 6.711, 11.758], [5.934, 4.643, 5.68], [2.359, 10.478, 5.617], [3.961, 5.355, 7.451], [3.424, 9.337, 5.195], [2.252, 0.192, 7.249], [2.692, 1.472, 5.022], [4.458, 0.77, 8.458], [8.807, 7.499, 6.342], [10.143, 7.243, 7.205], [4.354, 6.725, 5.268], [0.405, 8.084, 9.769], [8.166, 4.183, 10.31], [6.106, 2.939, 9.511], [9.003, 0.622, 7.925], [7.481, 0.161, 7.496], [2.286, 8.095, 11.586], [3.856, 5.273, 22.323], [5.006, 3.522, 22.748], [7.843, 8.76, 18.689], [9.092, 1.752, 15.41], [10.404, 7.066, 17.345], [8.816, 7.004, 13.289], [10.256, 3.532, 22.752], [1.351, 8.56, 17.016], [4.028, 8.337, 16.021], [1.437, 5.611, 17.011], [2.564, 3.53, 22.699], [7.849, 1.162, 13.757], [5.326, 5.273, 20.934], [1.614, 3.57, 19.031], [1.314, 6.994, 19.127], [5.325, 8.775, 20.931], [10.252, 10.531, 22.747], [3.348, 4.356, 15.358], [7.811, 10.529, 22.697], [7.853, 8.779, 20.74], [5.327, 1.776, 20.929], [3.934, 10.101, 18.362], [2.561, 10.527, 22.694], [9.571, 9.146, 17.909], [4.524, 2.304, 18.325], [2.605, 1.782, 20.739], [1.38, 10.588, 19.0], [2.603, 8.78, 20.735], [5.515, 0.333, 13.365], [5.003, 10.526, 22.744], [5.001, 7.024, 22.746], [7.244, 2.401, 16.167], [5.366, 6.979, 17.264], [1.191, 10.532, 21.221], [2.703, 1.715, 18.449], [7.854, 5.278, 20.742], [10.252, 7.028, 22.748], [8.086, 5.394, 14.14], [7.809, 7.032, 22.697], [5.328, 3.98, 14.761], [6.445, 3.526, 21.222], [6.378, 1.805, 17.992], [1.195, 3.532, 21.223], [8.822, 10.393, 15.891], [6.5, 6.994, 19.05], [7.856, 1.781, 20.741], [6.843, 10.582, 18.966], [7.813, 3.529, 22.699], [2.686, 5.497, 18.567], [3.854, 8.775, 22.32], [9.104, 8.778, 22.325], [7.859, 5.268, 18.583], [6.441, 7.025, 21.223], [9.107, 5.278, 22.326], [2.56, 7.03, 22.69], [3.859, 1.775, 22.323], [4.094, 5.214, 17.084], [5.608, 1.841, 14.611], [6.442, 10.527, 21.222], [0.076, 8.78, 20.935], [6.89, 3.494, 19.009], [10.149, 1.964, 17.133], [1.35, 3.772, 14.629], [8.984, 6.982, 18.79], [9.108, 1.781, 22.326], [2.473, 8.793, 18.672], [0.077, 1.784, 20.936], [2.605, 5.275, 20.737], [1.19, 7.029, 21.219], [0.428, 0.945, 14.856], [6.82, 8.476, 16.927], [0.075, 5.28, 20.933], [2.389, 3.009, 16.749], [5.439, 0.708, 16.238], [7.054, 10.035, 12.923], [0.508, 3.76, 17.253], [3.828, 7.214, 18.603], [6.769, 5.521, 16.925], [0.32, 10.361, 16.887], [3.634, 2.275, 14.54], [8.114, 8.748, 15.643], [0.515, 3.803, 12.971], [9.329, 3.092, 13.679], [5.591, 6.792, 15.066], [6.632, 5.206, 15.094], [3.149, 6.173, 14.51], [10.115, 5.075, 12.01], [6.854, 2.726, 12.116], [9.455, 4.932, 17.469], [1.958, 1.851, 15.144], [7.556, 8.53, 13.889], [4.033, 10.12, 16.517]]}, "run_times": ["melt and quench of 2 cells with the learned potential PET-MAD, 64 runs (164 atoms): 2,055 to 5,384 s each on 4 vCPUs (AMD EPYC, Intel Xeon).", "r²SCAN relaxation, 128 runs (164 atoms): 103 to 858 s each on 16 vCPUs (AMD EPYC, Intel Xeon).", "HSE06 single point, 4 runs (164 atoms): 388 to 704 s each on 16 vCPUs (AMD EPYC, Intel Xeon)."]}